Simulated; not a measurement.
{"material": "amorphous SiO₂/largely crystalline HfO₂ with an oxide layer of 75% La and 25% B", "family": "dipole layers between amorphous silica and largely crystalline hafnia", "design": {"dopant": "B", "codopant": "La", "share": 75}, "added_cations_1e14_per_cm2": {"B": 1.81, "La": 5.44}, "method": "Learned potentials made this structure. NEP89 quenched the two films, and PET-MAD relaxed them, and then, with every mass set to 25 u, melted the middle of the stack at 5000 K, held it at 3200 K for 4.5 ps, cooled it to 1400 K in 9 ps and then to 100 K, and relaxed it. r²SCAN at 500 eV (PAW, Γ point, dipole correction) then relaxed it for up to 12 steps, towards 0.12 eV/Å. Atoms tagged 0 stayed where the potentials put them, and those tagged 2 moved as one body. The undoped stacks' and crystalline oxides' values were calculated beforehand in the DFT code, with the same PAW files. A threshold shift is the vacuum step of a blank, which is the same stack with a layer of HfO₂, less this stack's.", "check_against_measurements": "This method missed its check: for six elements, differences between mean shifts were 0.32 V off, where 0.25 was allowed and predicting no change gives 0.44. That supports a large change's direction, and not its size. The other quantities are unchecked.", "limits": "There is no silicon channel, gate metal or fixed charge, and the layer was put at the interface by hand. The potentials have no explicit long-range electrostatics. PET-MAD's energies favour large dipoles more than r²SCAN's do, so it probably exaggerates differences between layers. The slab's free faces can set its gap. The melt's height is fixed by an assumed volume for each oxide, which the added thickness mostly repeats.", "note": "This is one small glass. Its step scatters from glass to glass by 0.6 to 1.2 V, depending on the layer, so only the mean of many is a prediction. A state's shares are as the DFT code divides it among the atoms, and another division would give other shares.", "zero_of_the_shifts": "The blank only adds HfO₂ to HfO₂, which should shift nothing, yet its vacuum step lies 0.26 ± 0.05 V from that of the stack with no layer, for an unknown cause. So the zero of these shifts is unsure by about that much, and those from the blank were mostly more negative than the measured ones.", "threshold_shift_of_all_cells_V": {"mean": -0.609, "standard_error": 0.068, "cells": 127, "mean_from_the_stack_with_no_layer": -0.345}, "r2SCAN": {"vacuum_step_hafnia_less_silica_eV": -1.679, "slab_gap_eV": 4.398, "highest_filled_state_shares": {"Si": 0.0, "O": 0.95, "Hf": 0.04, "La": 0.01, "B": 0.0}, "lowest_empty_state_shares": {"Si": 0.0, "O": 0.42, "Hf": 0.5, "La": 0.08, "B": 0.0}, "threshold_shift_V": -0.254, "largest_force_left_eV_per_angstrom": 0.066, "dopants": {"B": {"effective_coordination_number": 2.93, "oxygen_bond_angstrom": 1.372, "share_of_its_oxygens_on_Si": 0.17, "share_of_its_oxygens_on_Hf": 0.67}, "La": {"effective_coordination_number": 5.29, "oxygen_bond_angstrom": 2.422, "share_of_its_oxygens_on_Si": 0.38, "share_of_its_oxygens_on_Hf": 0.68}}, "Si_O_Si_bridges": 42, "oxygens_on_one_Si": 12, "O_O_bonds": 0}, "structure_from_the_learned_potentials": {"cell_angstrom": [10.5, 10.5, 29.0], "elements": "Si O O O O Si Si O O O Si O Si O O Si Si O Si Si O O O O O O O Si O O Si O O O O O O O Si O Si Si O O Si O Si O O O O Si O O O O Si O O O Si O O Si O O Si O O Si Si Si O Hf Hf O O O O O O O O Hf O Hf O O O O O Hf O Hf O Hf O O O O O Hf Hf O O Hf Hf O O O O O Hf Hf O O O O Hf Hf O O O O Hf Hf O O O O Hf Hf O O Hf Hf O Hf Hf O O O Hf O O O La O O O O O O La B La O O La La La O O B", "tags": "00000101101101110010101010110010110000110110010101101101111000011010010022122212111111222121212112212111221211122211112212211211122222211221221111111111111111111111", "positions_angstrom": [[2.89, 8.423, 5.748], [7.888, 6.806, 6.096], [8.286, 2.009, 7.075], [9.665, 8.575, 5.6], [4.387, 8.602, 5.173], [2.302, 1.583, 14.515], [6.776, 9.222, 8.63], [4.241, 3.62, 9.64], [10.209, 5.213, 10.48], [8.072, 8.752, 7.766], [3.05, 0.591, 11.619], [0.865, 5.437, 12.946], [1.938, 3.24, 6.815], [7.592, 0.127, 9.178], [5.443, 5.612, 12.254], [8.946, 5.99, 9.857], [1.843, 8.073, 8.289], [3.144, 2.26, 6.336], [9.429, 8.696, 11.174], [1.388, 6.0, 6.29], [6.08, 2.088, 10.577], [4.971, 0.527, 5.583], [1.829, 10.021, 11.695], [1.742, 9.541, 5.391], [7.667, 5.933, 13.513], [8.966, 5.626, 8.284], [9.143, 7.583, 10.057], [6.971, 5.133, 12.18], [0.643, 9.047, 7.748], [0.4, 2.81, 6.511], [9.066, 0.748, 9.599], [2.182, 4.626, 6.052], [2.925, 7.574, 12.275], [7.305, 3.548, 12.338], [7.006, 9.18, 5.338], [5.868, 2.868, 6.027], [1.496, 6.551, 7.821], [10.315, 5.756, 5.992], [1.817, 8.427, 11.482], [6.258, 8.346, 9.828], [8.16, 8.385, 6.171], [7.41, 2.144, 11.515], [7.58, 0.941, 12.595], [10.125, 0.452, 6.12], [8.85, 5.644, 6.661], [2.639, 1.72, 10.485], [0.329, 9.528, 6.21], [1.99, 8.119, 9.881], [4.987, 1.571, 8.087], [8.673, 2.052, 10.492], [10.353, 3.221, 12.307], [9.874, 1.693, 7.092], [9.784, 10.102, 10.503], [0.616, 1.978, 17.399], [2.157, 7.042, 5.313], [8.196, 8.847, 12.245], [7.626, 9.996, 13.36], [2.039, 4.19, 10.987], [3.052, 6.079, 19.23], [5.635, 9.435, 7.503], [4.702, 1.822, 6.494], [6.578, 3.609, 8.389], [3.113, 8.473, 7.365], [0.553, 4.513, 11.638], [4.37, 10.273, 11.292], [1.97, 3.516, 8.4], [2.684, 3.21, 9.837], [10.328, 1.296, 8.577], [8.047, 4.34, 6.197], [5.495, 2.682, 9.195], [7.188, 3.207, 6.919], [5.518, 9.542, 5.889], [3.606, 2.13, 22.0], [0.106, 0.66, 23.393], [3.752, 8.141, 19.22], [7.102, 2.129, 22.004], [5.351, 4.617, 23.769], [5.357, 7.058, 23.82], [6.66, 6.05, 18.374], [5.358, 9.866, 23.766], [10.069, 4.286, 18.163], [5.487, 8.669, 20.115], [7.397, 3.454, 17.936], [3.603, 4.162, 19.471], [0.678, 1.286, 14.579], [10.472, 2.457, 19.242], [0.103, 4.658, 21.812], [0.1, 7.381, 22.007], [0.111, 9.909, 21.808], [0.736, 9.829, 17.522], [1.858, 9.864, 23.764], [2.36, 0.883, 17.786], [3.603, 4.658, 21.814], [5.175, 5.887, 16.646], [0.104, 2.132, 22.006], [8.189, 7.361, 18.328], [8.795, 8.76, 20.146], [3.604, 7.379, 22.01], [8.852, 4.617, 23.768], [1.289, 0.856, 19.635], [7.108, 7.377, 22.001], [8.77, 4.469, 16.622], [0.136, 3.296, 14.262], [1.786, 8.423, 20.114], [1.858, 1.805, 23.816], [3.607, 0.659, 23.391], [7.364, 4.585, 19.695], [8.85, 7.062, 23.827], [8.603, 9.83, 14.627], [0.726, 7.994, 15.99], [8.837, 3.264, 20.239], [3.61, 9.904, 21.809], [7.104, 5.911, 23.396], [8.852, 3.247, 22.295], [5.468, 3.717, 20.123], [4.581, 7.61, 17.452], [6.11, 1.069, 16.535], [3.794, 5.78, 15.286], [7.103, 0.662, 23.395], [8.854, 8.497, 22.292], [8.731, 6.557, 16.604], [1.852, 4.614, 23.768], [8.858, 9.87, 23.76], [8.741, 6.09, 19.831], [5.664, 2.34, 17.932], [1.853, 8.495, 22.292], [9.03, 2.776, 15.467], [4.643, 4.254, 17.672], [10.22, 4.986, 15.254], [5.352, 1.81, 23.822], [5.353, 3.249, 22.294], [5.357, 8.495, 22.293], [1.848, 7.056, 23.822], [7.104, 9.907, 21.811], [0.099, 5.91, 23.398], [7.114, 10.041, 19.698], [3.619, 2.221, 18.535], [1.855, 3.247, 22.292], [3.601, 5.909, 23.4], [3.519, 9.795, 18.148], [8.852, 1.81, 23.822], [7.105, 4.655, 21.813], [0.131, 9.7, 19.636], [6.838, 4.913, 15.556], [2.192, 3.243, 14.459], [7.25, 9.114, 17.88], [0.579, 5.902, 19.741], [3.082, 1.236, 13.13], [6.117, 9.559, 13.72], [9.182, 0.655, 19.068], [1.667, 3.595, 20.036], [6.272, 7.128, 15.16], [10.352, 7.881, 18.28], [9.963, 7.075, 14.403], [6.919, 6.023, 14.735], [3.294, 5.242, 13.296], [7.656, 5.62, 10.782], [0.245, 8.116, 12.0], [9.334, 0.709, 16.353], [5.299, 8.302, 11.826], [5.382, 9.506, 16.096], [3.024, 0.913, 15.802], [6.16, 1.154, 19.399], [0.494, 8.499, 17.185]]}, "structure_after_r2SCAN": {"cell_angstrom": [10.5, 10.5, 29.0], "elements": "Si O O O O Si Si O O O Si O Si O O Si Si O Si Si O O O O O O O Si O O Si O O O O O O O Si O Si Si O O Si O Si O O O O Si O O O O Si O O O Si O O Si O O Si O O Si Si Si O Hf Hf O O O O O O O O Hf O Hf O O O O O Hf O Hf O Hf O O O O O Hf Hf O O Hf Hf O O O O O Hf Hf O O O O Hf Hf O O O O Hf Hf O O O O Hf Hf O O Hf Hf O Hf Hf O O O Hf O O O La O O O O O O La B La O O La La La O O B", "tags": "00000101101101110010101010110010110000110110010101101101111000011010010022122212111111222121212112212111221211122211112212211211122222211221221111111111111111111111", "positions_angstrom": [[2.89, 8.423, 5.748], [7.888, 6.806, 6.096], [8.286, 2.009, 7.075], [9.665, 8.575, 5.6], [4.387, 8.602, 5.173], [2.528, 1.685, 14.339], [6.776, 9.222, 8.63], [4.283, 3.651, 9.607], [10.364, 5.349, 10.4], [8.072, 8.752, 7.766], [3.14, 0.604, 11.488], [1.022, 5.512, 12.844], [1.938, 3.24, 6.815], [7.597, 0.12, 9.199], [5.612, 5.721, 12.227], [9.043, 6.058, 9.816], [1.843, 8.073, 8.289], [3.144, 2.26, 6.336], [9.488, 8.756, 11.128], [1.388, 6.0, 6.29], [6.09, 2.104, 10.584], [4.971, 0.527, 5.583], [1.893, 10.077, 11.671], [1.742, 9.541, 5.391], [7.92, 6.008, 13.373], [8.966, 5.626, 8.284], [9.202, 7.654, 10.008], [7.124, 5.199, 12.122], [0.643, 9.047, 7.748], [0.4, 2.81, 6.511], [9.066, 0.78, 9.584], [2.182, 4.626, 6.052], [2.997, 7.652, 12.26], [7.355, 3.605, 12.3], [7.006, 9.18, 5.338], [5.868, 2.868, 6.027], [1.496, 6.551, 7.821], [10.315, 5.756, 5.992], [1.887, 8.487, 11.453], [6.307, 8.284, 9.799], [8.16, 8.385, 6.171], [7.458, 2.215, 11.464], [7.719, 1.027, 12.53], [10.125, 0.452, 6.12], [8.85, 5.644, 6.661], [2.692, 1.711, 10.363], [0.329, 9.528, 6.21], [2.02, 8.134, 9.87], [4.987, 1.571, 8.087], [8.678, 2.136, 10.396], [10.422, 3.336, 12.217], [9.874, 1.693, 7.092], [9.823, 10.184, 10.513], [0.926, 2.22, 17.184], [2.157, 7.042, 5.313], [8.259, 8.897, 12.202], [7.74, 10.086, 13.282], [2.142, 4.208, 10.946], [3.393, 6.315, 19.013], [5.635, 9.435, 7.503], [4.702, 1.822, 6.494], [6.578, 3.609, 8.389], [3.113, 8.473, 7.365], [0.665, 4.602, 11.547], [4.408, 10.236, 11.108], [1.97, 3.516, 8.4], [2.738, 3.219, 9.792], [10.328, 1.296, 8.577], [8.047, 4.34, 6.197], [5.512, 2.679, 9.188], [7.188, 3.207, 6.919], [5.518, 9.542, 5.889], [3.953, 2.381, 21.76], [0.452, 0.91, 23.154], [4.076, 8.386, 19.025], [7.448, 2.38, 21.765], [5.697, 4.868, 23.53], [5.703, 7.309, 23.581], [6.976, 6.281, 18.148], [5.704, 10.117, 23.527], [10.368, 4.522, 17.963], [5.837, 8.901, 19.88], [7.722, 3.653, 17.768], [3.933, 4.395, 19.245], [0.909, 1.4, 14.434], [10.789, 2.694, 19.022], [0.449, 4.908, 21.573], [0.447, 7.632, 21.768], [0.457, 10.159, 21.569], [1.062, 10.065, 17.298], [2.205, 10.114, 23.524], [2.66, 1.124, 17.59], [3.95, 4.909, 21.575], [5.425, 6.124, 16.443], [0.45, 2.383, 21.767], [8.494, 7.596, 18.096], [9.133, 8.993, 19.916], [3.95, 7.629, 21.771], [9.198, 4.868, 23.529], [1.598, 1.091, 19.419], [7.455, 7.628, 21.762], [9.039, 4.667, 16.446], [0.358, 3.426, 14.145], [2.106, 8.661, 19.876], [2.204, 2.056, 23.577], [3.953, 0.91, 23.152], [7.689, 4.834, 19.477], [9.196, 7.312, 23.588], [8.72, 9.946, 14.546], [1.057, 8.245, 15.745], [9.168, 3.513, 20.018], [3.956, 10.154, 21.57], [7.451, 6.162, 23.157], [9.199, 3.498, 22.056], [5.799, 3.95, 19.896], [4.892, 7.858, 17.266], [6.443, 1.319, 16.326], [3.997, 5.986, 15.145], [7.449, 0.912, 23.156], [9.2, 8.748, 22.053], [9.006, 6.77, 16.371], [2.198, 4.864, 23.529], [9.204, 10.121, 23.521], [9.066, 6.341, 19.594], [5.986, 2.576, 17.723], [2.2, 8.745, 22.053], [9.255, 2.946, 15.326], [4.968, 4.475, 17.457], [10.544, 5.122, 15.154], [5.698, 2.061, 23.583], [5.699, 3.5, 22.055], [5.703, 8.746, 22.054], [2.194, 7.307, 23.583], [7.451, 10.158, 21.572], [0.446, 6.16, 23.159], [7.459, 10.292, 19.466], [3.938, 2.456, 18.304], [2.201, 3.498, 22.053], [3.947, 6.16, 23.16], [3.837, 10.042, 17.963], [9.198, 2.061, 23.582], [7.452, 4.906, 21.574], [0.456, 9.925, 19.402], [7.093, 5.084, 15.434], [2.433, 3.341, 14.288], [7.605, 9.378, 17.641], [0.903, 6.129, 19.483], [3.288, 1.306, 12.957], [6.208, 9.719, 13.621], [9.49, 0.891, 18.84], [1.996, 3.837, 19.797], [6.523, 7.285, 14.939], [10.658, 8.114, 18.019], [10.213, 7.218, 14.279], [7.173, 6.164, 14.578], [3.456, 5.32, 13.184], [7.776, 5.62, 10.71], [0.31, 8.179, 11.949], [9.536, 0.869, 16.202], [5.392, 8.344, 11.802], [5.581, 9.776, 15.949], [3.315, 1.053, 15.606], [6.456, 1.37, 19.181], [0.82, 8.741, 16.942]]}, "run_times": ["melt and quench of 2 cells with the learned potential PET-MAD, 64 runs (164 atoms): 2,073 to 5,187 s each on 4 vCPUs (AMD EPYC, Intel Xeon).", "r²SCAN relaxation, 127 runs (164 atoms): 141 to 1,256 s each on 16 vCPUs (AMD EPYC, Intel Xeon).", "HSE06 single point, 4 runs (164 atoms): 614 to 1,033 s each on 16 vCPUs (Intel Xeon)."]}